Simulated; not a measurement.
{"material": "amorphous Bi₅₈Al₃₄Nb₈ oxide", "family": "optical oxide films and glasses", "design": {"base": "Bi", "second": "Nb", "second_percent": 8, "third": "Al", "third_percent": 34, "fourth": null, "fourth_percent": 0}, "nominal_atomic_percent": {"Al": 13.18, "Bi": 22.48, "Nb": 3.1, "O": 61.24}, "method": "One cell of this glass, which learned potentials quenched from the melt and DFT then relaxed. One cell's values scatter about the glass's. Springs kept the hot anions from pairing. So fast a quench leaves more disorder than a real glass has, and the composition may really crystallise or unmix. VASP then calculated the cells in r²SCAN+rVV10 at one k-point, without spin. A cell counts as relaxed if no force is over 0.15 eV/Å. A learned potential proposes how the ions follow a strain or a field, and directions in which it slides are pinned. That can leave one cell's modulus a fifth too high. The moduli are Voigt's averages, an upper bound. Neighbours are counted within 1.32 times the cation's usual distance to its three nearest anions, and their means are over the cations. The mean bond length averages each kind of bond's median. The formation energy is from the elements' crystals and molecules, whose runs had their own cutoff and k-meshes, with no correction. The electrons' responses are plain r²SCAN's. ε∞ and the Born charges are from our DFT code, by perturbation theory on a 3×3×3 mesh, and the ions' part of κ from its r²SCAN+rVV10 forces at one k-point. For the charges and the ions' part, our DFT code first relaxed each cell's atoms and volume again, in r²SCAN+rVV10. ε∞, the other values and any relaxed structure shown are of the cells as VASP had relaxed them. The spectrum is VASP's, of independent electrons on a 2×2×2 mesh, with the empty bands raised by HSE06's shift. Tauc's line is fitted where α is 30,000 to 200,000 per cm, and no gap is given where it ends well below the cells' lowest transitions. The index is at 633 nm, from our DFT code's ε∞, with that spectrum's dispersion.", "check_against_measurements": {"summary": "Against measurements on dense films and bulk glasses of oxides and oxynitrides, this method's mean error, and its root-mean-square error in a change, were: density 1% low and 5% (45 cases); Young's modulus 18% low and 21% (29 cases); index 1% high and 3% (34 cases); dielectric constant κ 3% low and 37% (76 cases); Tauc gap 13% low and 23% (31 cases, and 1 with no value). Over amorphous materials of all sorts, they were 1% high and 2% for 50 bond lengths, and 1% high and 13% for 53 coordination numbers. No formation energy or thermal conductivity was compared. Those cases had ε∞, the Born charges and the forces from VASP, so the index and κ with our DFT code's haven't been compared with measurements.", "properties": {"density": {"bar": "met", "least_change_taken_as_resolved": "12%"}, "Young's modulus": {"bar": "missed, with an error in a change of 21% (23% among films), against a bar of 11% and 64% for predicting no change", "least_change_taken_as_resolved": "26%"}, "refractive index": {"bar": "missed, with an error in a change of 4.1% among films, against a bar of 3.5% and 19% for predicting no change", "least_change_taken_as_resolved": "7%"}, "dielectric constant κ": {"bar": "missed, with an error in a change of 37% (45% among films), against a bar of 15% and 90% for predicting no change", "least_change_taken_as_resolved": "57%"}, "Tauc gap": {"bar": "missed, with an error in a change of 23%, against a bar of 9% and 39% for predicting no change", "least_change_taken_as_resolved": "26%"}, "mean bond length": {"bar": "missed, with an error in a change of 2.7% among films, against a bar of 2% and 22% for predicting no change", "least_change_taken_as_resolved": "4%"}, "mean coordination number": {"bar": "missed, with an error in a change of 13% (15% among films), against a bar of 10% and 69% for predicting no change", "least_change_taken_as_resolved": "17%"}}}, "atoms_in_the_cell": {"Al": 13, "Bi": 22, "Nb": 3, "O": 60}, "density_g_per_cm3": 6.789, "youngs_modulus_gpa": 53.977, "mean_coordination": 4.763, "mean_bond_length_angstrom": 2.08, "formation_energy_ev_per_atom": -2.101, "static_dielectric_constant": 19.695, "refractive_index": 2.176, "tauc_gap_ev": 3.629, "bulk_modulus_gpa": 43.855, "shear_modulus_gpa": 20.843, "electronic_dielectric_constant": 4.461, "hse06_gap_between_levels_at_gamma_ev": 3.6, "failures": [], "structure_from_the_learned_potential": {"cubic_cell_side_angstrom": 11.526, "positions_angstrom": {"Al": [[6.459, 9.203, 11.278], [2.988, 4.463, 10.192], [3.367, 9.832, 0.729], [9.475, 1.957, 2.892], [1.44, 11.195, 10.869], [5.607, 6.037, 11.248], [3.654, 1.443, 9.753], [5.912, 0.122, 9.432], [11.27, 4.234, 4.306], [9.475, 2.162, 5.879], [10.083, 4.852, 1.756], [6.868, 2.682, 4.29], [2.435, 6.516, 7.995]], "Bi": [[3.159, 4.622, 5.261], [3.102, 2.317, 1.545], [5.543, 5.246, 8.292], [11.073, 0.088, 7.797], [11.027, 2.572, 11.23], [6.904, 4.117, 1.498], [4.962, 2.015, 6.829], [1.629, 1.383, 5.224], [9.22, 8.563, 2.372], [5.36, 11.068, 4.33], [6.069, 0.603, 1.193], [8.023, 5.366, 4.896], [0.979, 8.214, 10.313], [0.065, 4.513, 7.493], [9.071, 6.379, 10.074], [5.27, 7.522, 2.823], [0.053, 7.761, 5.833], [8.098, 2.882, 8.994], [9.604, 10.254, 10.986], [3.075, 10.076, 7.337], [2.104, 5.583, 1.935], [5.971, 8.067, 6.459]], "Nb": [[0.416, 11.405, 2.186], [8.982, 10.181, 5.283], [2.359, 8.611, 3.743]], "O": [[6.714, 10.227, 9.905], [5.467, 1.764, 4.736], [5.122, 9.888, 0.709], [8.878, 5.492, 2.844], [3.474, 6.706, 3.581], [7.731, 1.895, 2.969], [5.337, 2.638, 1.45], [4.453, 0.268, 2.553], [0.252, 10.197, 9.934], [6.831, 4.814, 10.871], [3.935, 11.419, 5.832], [10.277, 0.415, 2.882], [0.993, 7.314, 3.878], [2.023, 1.128, 10.174], [10.073, 8.231, 10.405], [10.469, 5.917, 8.539], [5.397, 5.7, 1.473], [6.503, 4.327, 3.764], [10.163, 5.39, 0.109], [11.226, 1.451, 6.155], [9.658, 2.621, 7.628], [7.015, 6.545, 7.372], [2.997, 3.953, 2.917], [1.645, 5.869, 6.538], [2.634, 9.684, 10.627], [4.12, 5.779, 10.402], [4.23, 9.12, 4.191], [2.111, 11.097, 1.02], [9.945, 3.029, 1.524], [7.966, 9.456, 0.709], [5.031, 0.905, 10.837], [6.999, 1.204, 8.598], [10.55, 10.027, 6.537], [6.437, 7.116, 4.61], [8.811, 0.501, 5.573], [3.824, 3.131, 9.4], [10.093, 2.897, 4.264], [10.112, 8.684, 4.466], [4.329, 0.259, 8.566], [6.33, 7.547, 10.926], [7.912, 3.099, 5.651], [8.168, 9.989, 3.532], [1.197, 1.503, 2.68], [10.704, 9.754, 1.305], [0.09, 4.871, 2.668], [10.628, 5.287, 5.582], [9.229, 1.894, 10.453], [1.183, 3.55, 4.978], [1.224, 10.2, 3.396], [7.699, 9.396, 6.313], [1.993, 8.945, 5.679], [4.131, 6.658, 7.562], [2.991, 2.632, 6.362], [1.627, 8.045, 8.348], [2.297, 4.026, 0.26], [5.143, 4.212, 6.482], [11.435, 0.55, 0.25], [1.857, 5.261, 9.1], [1.575, 11.504, 7.265], [2.87, 8.567, 1.841]]}}, "structure_relaxed_by_dft": {"cubic_cell_side_angstrom": 11.481, "positions_angstrom": {"Al": [[6.5, 9.232, 11.178], [2.959, 4.506, 10.243], [3.402, 9.905, 0.716], [9.439, 1.964, 2.727], [1.468, 11.264, 10.796], [5.672, 6.117, 11.181], [3.641, 1.544, 9.691], [5.926, 0.264, 9.41], [11.182, 4.13, 4.372], [9.431, 1.987, 5.707], [10.029, 4.921, 1.856], [6.82, 2.624, 4.202], [2.334, 6.458, 8.017]], "Bi": [[3.146, 4.592, 5.354], [3.089, 2.376, 1.64], [5.47, 5.069, 8.329], [10.972, 0.06, 7.706], [11.06, 2.668, 11.112], [6.923, 4.154, 1.548], [5.054, 1.931, 6.739], [1.701, 1.305, 5.187], [9.305, 8.437, 2.263], [5.388, 10.973, 4.295], [6.061, 0.638, 1.173], [7.909, 5.266, 5.019], [0.952, 8.263, 10.313], [0.039, 4.26, 7.478], [8.907, 6.38, 10.119], [5.311, 7.548, 2.878], [0.081, 7.828, 5.866], [8.238, 3.041, 8.794], [9.624, 10.248, 10.847], [3.067, 10.078, 7.393], [2.048, 5.671, 2.066], [5.878, 7.942, 6.564]], "Nb": [[0.396, 11.394, 2.132], [8.893, 9.998, 5.201], [2.357, 8.641, 3.724]], "O": [[6.806, 10.369, 9.903], [5.413, 1.702, 4.587], [5.167, 9.88, 0.664], [8.786, 5.447, 2.969], [3.473, 6.704, 3.545], [7.691, 1.915, 2.845], [5.3, 2.687, 1.465], [4.43, 0.18, 2.503], [0.303, 10.275, 9.844], [6.982, 4.969, 10.777], [3.972, 11.331, 5.836], [10.114, 0.374, 2.645], [1.041, 7.301, 3.835], [2.004, 1.28, 10.122], [10.148, 8.268, 10.109], [10.051, 4.952, 8.924], [5.52, 5.81, 1.449], [6.433, 4.273, 3.733], [10.029, 5.796, 0.37], [11.142, 1.161, 5.87], [9.745, 2.434, 7.43], [6.979, 6.431, 7.45], [2.965, 4.006, 3.042], [1.519, 5.813, 6.586], [2.685, 9.789, 10.55], [4.166, 5.756, 10.421], [4.218, 9.054, 4.261], [2.111, 11.15, 1.007], [9.889, 3.137, 1.438], [8.032, 9.315, 0.629], [4.981, 0.988, 10.801], [6.903, 1.409, 8.553], [10.456, 9.841, 6.54], [6.298, 6.972, 4.711], [8.686, 0.363, 5.458], [3.821, 3.238, 9.355], [10.033, 2.796, 4.161], [10.165, 8.678, 4.36], [4.329, 0.337, 8.53], [6.304, 7.618, 10.683], [7.858, 2.954, 5.59], [8.059, 9.746, 3.475], [1.081, 1.536, 2.735], [10.786, 9.678, 1.182], [0.057, 4.874, 2.797], [10.447, 5.047, 5.712], [9.285, 1.97, 10.277], [1.126, 3.47, 5.107], [1.224, 10.222, 3.389], [7.638, 9.212, 6.269], [1.953, 8.971, 5.679], [4.034, 6.488, 7.541], [3.04, 2.608, 6.386], [1.556, 8.024, 8.306], [2.311, 4.022, 0.35], [5.238, 4.144, 6.399], [11.415, 0.634, 0.203], [1.771, 5.305, 9.22], [1.578, 0.042, 7.26], [2.905, 8.641, 1.843]]}}, "run_times": ["r²SCAN response to a field in our DFT code, 8 runs (98 atoms): 27 to 35 s each on one H100.", "r²SCAN+rVV10 relaxation in our DFT code, 4 runs (98 atoms): 75 to 188 s each on 8 vCPUs (AMD EPYC, Intel Xeon).", "r²SCAN+rVV10 force constants in our DFT code, along moves proposed by the learned potential PET-MAD-S 1.6, 4 runs (98 atoms): 170 to 249 s each on 8 vCPUs (AMD EPYC)."]}